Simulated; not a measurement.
{"formula": "Cs3In2PuBr9", "space_group": "C2/m", "property": "magnetic ground state among collinear orders", "method": {"name": "r²SCAN+U (U = 1 eV on Pu)", "program": "dft", "known_error": "Our tests don't give its error for the magnetic order of a compound of Np or Pu, and it can choose the wrong order, or give one to a crystal that really has none."}, "notes": ["The moments are spins alone, and a site's is that within a sphere whose radius is about 0.4 of its atom's shortest bond.", "The values with spin–orbit coupling rest on a further run, with no atom moved and the spins started along c. All the others leave it out. A small change in an actinide's spin doesn't show that the coupling matters little.", "The moments on plutonium are the spins alone, without the orbital moment, which opposes the spin and is usually as large or larger. The real moments on plutonium, and their order, may be quite different, and in many such metals they vanish. With five 5f electrons plutonium's real moment is about 1 μB at most, and with six it is zero, so a larger spin here doesn't mean a larger real moment."], "caution": "Some of these results are doubtful; see the notes after them.", "values": {"magnetic_order": "antiferromagnetic", "kind_of_order_is_decided_in_this_method": false, "net_moment_μB_per_formula_unit": 0.0, "site_moments_μB": {"Pu": [4.83, -4.83]}, "with_spin_orbit": {"sizes_of_spin_moments_μB": {"Pu": 4.66}}, "without_it_on_the_same_k_points": {"sizes_of_spin_moments_μB": {"Pu": 4.84}}, "list_of_orders": [{"order": "parallel spins", "energy_meV_per_magnetic_atom": 0}, {"order": "the ground state's order (spins opposed in none of the Pu–Pu pairs at 8.14 Å, all at 8.17 Å and all at 10.41 Å)", "energy_meV_per_magnetic_atom": 0.4}, {"order": "spins opposed in all of the Pu–Pu pairs at 8.14 Å, half at 8.17 Å and none at 10.41 Å", "energy_meV_per_magnetic_atom": 6.5}, {"order": "spins opposed in none of the Pu–Pu pairs at 8.14 Å, all at 8.17 Å and none at 10.41 Å", "energy_meV_per_magnetic_atom": 7.0}]}, "structure": {"cell": {"a": 14.16, "b": 8.142, "c": 10.409, "beta": 90.07}, "sites": [["Cs", "2a", 0, 0, 0], ["Cs", "4i", 0.3396, 0, 0.3148], ["In", "4i", 0.3314, 0, 0.843], ["Pu", "2c", 0, 0, 0.5], ["Br", "2b", 0, 0.5, 0], ["Br", "4e", 0.25, 0.25, 0], ["Br", "4i", 0.1366, 0, 0.705], ["Br", "8j", 0.1081, 0.2487, 0.3711]], "relaxed_in": "r²SCAN+U (U = 1 eV on Pu)", "starting_structure": "a calculated one from the Alexandria database"}, "ground_state": {"method": "r²SCAN+U", "program": "dft", "energy_above_hull_meV_per_atom": 52}, "notes_on_the_results": {"notes": ["By their coarse meshes of k-points, the list's energies can be several meV off.", "The crystal's relaxation began in space group P-3m1 with 15 atoms in the primitive cell, and didn't keep that symmetry.", "The magnetic order is undecided, since the lowest states are too close to rank with confidence. One of them has a net moment of 5.1 μB per formula unit, and the values are for another. Spins are parallel out to 8.14 Å, and opposed in all of the Pu–Pu pairs at 8.17 Å and in all at 10.41 Å. With its spins parallel, the net moment is 5.09 μB per formula unit, which counts the spin outside the spheres too.", "This is the lowest state found from six collinear starts. The list's distances and energies, per Pu, are from rougher runs with fewer k-points, on the structure relaxed from parallel spins. With the two compared states relaxed and with the full k-points, this state lies 1.5 meV per Pu below parallel spins. The list leaves out further states, from +7.7 up.", "The electrons with a U may settle in several states, and this is the lowest that a search found in this cell. The orbitals with a U have less symmetry than the starting structure, and the atoms were free to follow. An order of f orbitals can distort a crystal far more here than it really does.", "The crystal comes out as a metal with its U, which suits insulators: a U favours moments, and an order of charges or orbitals that would open a gap can be missed."]}}